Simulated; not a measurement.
{"formula": "Sr3W2O9", "space_group": "C2/c", "property": "point defect", "of": {"defect": "Li on Sr's site", "site": ["Sr", "8f", 0.1036, 0.2517, 0.5629]}, "method": {"name": "r²SCAN supercell at one k-point, searched from several starting structures in PBEsol, corrected for its size, and set against HSE06's band edges", "program": "VASP 6.6.1, with our DFT code for the band edges and the permittivity, and pydefect 0.10.1 for the correction", "known_error": "Twenty-four acceptors' levels were 0.26 eV from measured ones on average, and mostly too deep; formation energies were 0.5 eV off for Schottky and Frenkel pairs, nearly all in halides, and a like calculation of neutral oxygen vacancies was 0.8 eV off."}, "notes": ["The band edges are HSE06's, by our DFT code, 4.3 eV apart. Aligned by the mean electrostatic potential, HSE06's valence-band top lies 0.73 eV below r²SCAN's, and its conduction-band bottom 0.36 eV above r²SCAN's, whose gap is 3.20 eV with the supercell's settings. These values leave out spin–orbit coupling, which narrows the ground state's gap by 0.07 eV. Unless it is said below, a deep level stays put while those edges move, so its depth changes by that edge's shift.", "The remaining notes are on the crystal's structure and ground state.", "The measured crystal that matches it was made under high pressure, and may be only metastable at normal pressure.", "In a wide-gap oxide of Ti, V, Nb, Ta, Mo or W, the gap in r²SCAN is typically 0 to 15% below the measured edge of absorption, by our tests."], "caution": "Some of these results are doubtful; see the notes after them.", "structure": {"cell": {"a": 9.666, "b": 5.585, "c": 13.778, "beta": 103.15}, "sites": [["Sr", "4e", 0, 0.2405, 0.25], ["Sr", "8f", 0.1036, 0.2517, 0.5629], ["W", "8f", 0.1988, 0.259, 0.844], ["O", "4e", 0, 0.7472, 0.25], ["O", "8f", 0.1163, 0.2061, 0.0906], ["O", "8f", 0.1202, 0.4829, 0.9124], ["O", "8f", 0.158, 0.0075, 0.4061], ["O", "8f", 0.2441, 0.4295, 0.2614]], "relaxed_in": "r²SCAN", "starting_structure": "a measured one from the Crystallography Open Database"}, "values": {"stable_charges": null, "transition_levels": null, "formation_energy_with_fermi_level_at_valence_band_top_eV": null, "formation_energy_with_fermi_level_in_mid_gap_eV": null}, "ground_state": {"method": "r²SCAN", "program": "our DFT code", "energy_above_hull_meV_per_atom": 17, "magnetic_order": "none"}, "notes_on_the_results": {"notes": ["Charges from +3 to −1 were calculated, in a supercell of 84 atoms whose images lie 9.7 Å apart. There, at one mean-value k-point, away from Γ, VASP relaxed 13 defect structures with PBEsol, and then, with r²SCAN, the best at each charge that the defect held. A relaxation stops, often at its first step in the second functional, once it is predicted to gain under 4 meV more in the first or 8 meV in the second, and that gain is counted. One that runs out of steps may have up to 50 meV left. The size correction (after Kumagai and Oba) uses a static permittivity of 20 to 72 by axis. Of two sites it is on the one that is lowest at a charge of −1, by 0.56 eV in PBEsol. Its other charges were started only there, and on another site its levels may differ.", "The defect's levels aren't settled, since at a charge of +3 and +2 the whole cell rearranged. Started from the same rearrangement, the perfect supercell gains nothing that matters in PBEsol, so the rearrangement is the defect's own, and reaches too far for this cell.", "The study goes on without counting those runs of the defect, so none of the numbers below is settled. That leaves no calculated state at a charge of +3 and +2, though one there may be stable. It may lie far lower, so any formation energy below may be far too high, and any charge beyond those that were calculated is a guess. As the Fermi level rises through the gap, the defect's charge goes from +1 to −1. (+1/−1) lies 1.22 eV above the valence-band top and 3.08 eV below the conduction-band bottom. It takes more than one electron at once (negative U), and there the charge 0 lies 0.33 eV higher with its hole self-trapped (and its self-interaction taken out). A missing state could only deepen the acceptor level.", "At a charge of −1, it has 3 O at 1.92 to 1.99 Å, where Sr had 11 O at 2.58 to 3.05 Å (of which 8 O are now 2.84 to 3.96 Å away), and lies 1.0 Å off the site. At a charge of +1, it has 6 O at 1.98 to 3.06 Å, where Sr had 11 O at 2.58 to 3.05 Å (of which 5 O are now 3.10 to 3.86 Å away), and lies 0.8 Å off the site, and 4 O atoms have moved 0.7 to 0.9 Å off their sites.", "Formation energy, not settled: 1.25 eV with the Fermi level in mid-gap (0.96 eV at the valence-band top and −0.90 eV at the conduction-band bottom), under the conditions of growth that favour the defect most, with chemical potentials, counted from the elements at 0 K, of −2.70 eV for Li and −5.28 eV for Sr, in equilibrium with O₂ gas at 1000 K and 1 bar, solid SrWO₄ from the Materials Project and solid Li₄WO₅ (structure by analogy). Where the energy is below zero, the defect would form until it had moved the Fermi level. These energies put the crystal 17 meV per atom above its competing phases of other formulas, which is within the functional's error, so it is taken as level with them, which narrows the chemical potentials' range or fixes them.", "At a charge of 0 the defect can capture an electron from the conduction-band bottom, which frees 3.40 eV. Its luminescence isn't settled, since its levels aren't, so these numbers are only for information. The atoms then move, by 4.0 amu^½ Å in mass-weighted distance, and give 1.41 eV to phonons, so the emission peaks at 1.99 eV. Of that relaxation, 0.38 eV is the correction for the cell's size, mostly for the ions' polarisation beyond it. The motion and its forces are only those within the cell. By the forces that set off that motion, the phonons' mean energy is 50 meV, and so the Huang–Rhys factor is 28. That makes the band 0.63 eV wide at half its height in the cold, and 0.72 eV at 300 K. The two states' parabolas cross 0.70 eV up, which is the classical barrier to capture without light. Any error in HSE06's gap passes into these energies. This capture is at the level (0/−1), 0.89 eV above the valence-band top and 3.40 eV below the conduction-band bottom. That isn't among the levels above, since the state at a charge of 0 misses being stable by 0.33 eV where it comes nearest. In that state the hole traps itself. 62% of its orbital is on one O, with 28% in all on two more O nearby. The first O's 2 bonds to W, of 1.99 to 2.17 Å, lengthen by between 0.00 and 0.18 Å, and its 4 bonds to Sr, of 2.55 to 3.12 Å, change by between −0.03 and +0.11 Å.", "At a charge of +2 at least one starting structure didn't settle, or rearranged the whole cell, and is left out.", "These further numbers aren't settled. States at a charge of +3 and +2 aren't counted, since the whole cell rearranged. If they are counted, then by r²SCAN's own states, at +3, +2, +1 and −1, without the trapped one, (+2/+1) lies 1.15 eV above the valence-band top, and the uncounted state at a charge of +3 misses being stable by 0.99 eV. A carrier in a wide orbital is counted from its band edge there, and moves with it from r²SCAN to HSE06. The energy of so spread a hole depends on the cell. At its one k-point, the perfect crystal's highest filled level lies 0.09 eV below the valence-band top.", "Places off the site weren't searched at a charge of −1, and so small an ion may lie lower at one. This Li has no valence electron left to give once the defect's charge is −1, so at +1 the further holes are on the host's atoms, some of which may have formed a new bond. Only the nearest neighbours are listed, so longer bonds may be left out."]}, "run_times": {"this_property": ["Our DFT code, r²SCAN single point (28 atoms, 30 k-points): 15 s on 4 vCPUs (Intel Xeon 6975P-C).", "Our DFT code, HSE06 single point with band energies (28 atoms, 15 k-points, bands at 5 k-points): 2.0 min on 16 vCPUs (AMD EPYC).", "Our DFT code, r²SCAN single point with band energies (28 atoms, 54 k-points, bands at 4 k-points): 16 s on 4 vCPUs (AMD EPYC 9R45).", "Our DFT code, r²SCAN DFPT Γ-point phonons, permittivity and Born charges with their ground state (28 atoms, 30 k-points, further k-points of its own for the field's response): 6 s on one H100 GPU.", "Our DFT code, r²SCAN DFPT Γ-point phonons with their ground state (28 atoms, 120 k-points): 3.7 min on 16 vCPUs (Intel Xeon).", "pydefect, finite-size charge corrections, 25 runs: 2 to 6 s each on 4 vCPUs (AMD EPYC), summing to 89 s.", "Its runs, timed or not, include those on the perfect crystal, and any on an element, but not those behind its hull of competing phases."]}}